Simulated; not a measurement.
{"fragment": "I", "formula": "I", "covered_by": "I*, 8 in the cell, or 5.9 a nm²", "face": "C54-TiSi₂(111)", "about": "Part of a network of reactions for the thermal atomic layer deposition of TiSi2 on itself. The slab was cut from the crystal at rev-vdW-DF2's lattice (a = 4.805, b = 8.267, c = 8.541 Å), and is 6.9 Å thick, with its lowest 42% of atoms held and Si outermost. In rev-vdW-DF2 it had the lowest surface energy of 26 endings of 9 low-index faces that aren't polar, each in its smallest cell, at chemical potentials midway between those of the film's equilibria with its two neighbouring solids. In rev-vdW-DF2's tests of this slab with Cl, CO and an adatom, a finer k-mesh than the energies' moved an energy of adsorption by up to 0.01 eV (1.1%), a wider cell (where the site was the same) by 0.006 eV (0.5%), and more held layers by 0.04 eV (3.5%), where the percentages are of those energies' mean size. The film is taken to be this form of the crystal, though it may grow in another, or be amorphous.", "method": "Plane-wave PAW DFT in our DFT code. rev-vdW-DF2 made the structures and vibrations, from starts that learned potentials proposed, and r²SCAN+rVV10, optB88-vdW and RPBE are single points on those structures. optB88-vdW is close kin to rev-vdW-DF2, so their agreement shows little. RPBE has no dispersion, so it binds large fragments too weakly, to the slab and to each other. A star marks what is adsorbed. Energies are electronic, with no zero-point energy unless they say so. PET-MAD ran with D3 dispersion. The slab is Ti24Si48, with its lowest 30 atoms held, in a cell of 1.36 nm² by 22.5 Å, with a dipole correction. Its k-mesh is 2×2 shifted for structures and 3×3 for energies, which are extrapolated from a Gaussian smearing of 0.2 eV. Each energy had a search for lower electronic states. rev-vdW-DF2's also tested for a magnet, and the other methods have spin only where it found one. In a bond or a structure the slab's atoms are marked (s) and the layer's (l), and z is from the slab's highest atom under the layer alone. Atoms count as bonded within 1.22 times the sum of their covalent radii plus 0.1 Å, and hollows of different stacking aren't told apart. Wavenumbers are with the slab held still, so by the reduced mass the stretch of a bond to one of its atoms is too low, by up to about half where that atom is much the lighter. The layer is held still too, so the stretch of a heavy atom's bond to one of its light atoms can be several times too low. The layer's copies are spectators, and whatever the equation names is added to them. Every structure has that same count, which stay whole on the slab but are arranged anew, and its energy is taken against the layer alone, as its own search arranged it, which needn't be the lowest way. What is added can squeeze the spectators into the rest of a small cell, which can cost more than on a wide face at this coverage. Only a metal atom that is added, bare or in a complex, may bond to spectators, and not if one of its ligands is their like. Any other bond to one counts as another species, and so as another step. Whether such a layer would form, or last at a process's temperature, isn't tested here.", "the_layer_alone_in_rev-vdW-DF2": {"copies_by_their_bonds": {"I to 1 Si and 1 Ti": 6, "I to 1 Si": 2}}, "known_errors": ["Against 9 binding energies of H, O and small molecules on Ru, Rh and Ir, derived from measurements, the mean absolute error was 0.33 eV (29% of the mean size) in rev-vdW-DF2, 0.49 (43%) in r²SCAN+rVV10, 0.33 (29%) in optB88-vdW and 0.29 (25%) in RPBE. In rev-vdW-DF2, all of them were too strong. RPBE's error is mostly that of NH₃ and two alkanes, which it binds too weakly or not at all. In rev-vdW-DF2, 7 differences between them of over 0.2 eV (0.61 on average) were 25% off, and 100% had the right sign. So rev-vdW-DF2 missed our pass mark (0.2 eV and 25%, with differences under 50% off and 85% right in sign). Trends between faces are barely tested. No measured case had a halogen, a precursor or a large ligand, or was on Mo or a compound.", "That check is of clean faces. Among spectators only two values were checked, water's binding among O on Ru and CO's barrier to burning among O on Rh (with 0.44 of a layer, against the measured 0.5), and the mean absolute error was 0.18 eV (20% of the mean size) in rev-vdW-DF2, 0.33 (37%) in r²SCAN+rVV10, 0.18 (21%) in optB88-vdW and 0.27 (30%) in RPBE. These are too few for a pass.", "A lower arrangement may exist. A fragment that is no step's reactant has seldom had such a start.", "Of 161 random states and tops on covered faces, a search twice as long from another seed found one lower by over 0.1 eV for 29 (18%), by 1.12 eV at most, and only a higher one for 25. It found one for 1 of the 2 that had none.", "In 14 random cases with no spin in the narrower cells, VASP's r²SCAN+rVV10 gave the saddles' heights over their two ends within 0.008 eV of this program's on average (1.0% of their mean size), and 0.04 eV at worst."], "search": "The learned potential PET-MAD relaxed 124 starts, and then 64 changes to the lowest. Some were set aside, as it bonded to a spectator (11 starts). Another learned potential relaxed the lowest again. DFT relaxed 6 of the proposed structures.", "reaction": "I(g) → I*", "its_energy_eV": {"covered": {"rev-vdW-DF2": -2.18, "r²SCAN+rVV10": -2.04, "optB88-vdW": -2.08, "RPBE": -1.09, "range": "1.09 eV, 59% of their mean size (0.14 eV without RPBE)", "signs": "agree"}, "clean": {"rev-vdW-DF2": -2.46, "r²SCAN+rVV10": -2.45, "optB88-vdW": -2.44, "RPBE": -1.97}}, "rise_from_the_clean_face_eV": {"rev-vdW-DF2": 0.28, "r²SCAN+rVV10": 0.41, "optB88-vdW": 0.36, "RPBE": 0.88, "range": "0.60 eV, 124% of their mean size (0.13 eV without RPBE)", "signs": "agree"}, "in_rev-vdW-DF2": {"bonded": "I to 1 Si and 2 Ti", "bonded_on_the_clean_face": "I to 1 Si and 1 Ti", "bonds_to_the_slab_Å": {"I1–Si(s)": [2.78], "I1–Ti(s)": [2.87, 3.06]}, "bader_charge_e": -0.37, "work_function_eV": {"the_layer_alone": 4.99, "with_it": 4.91}, "wavenumbers_cm-1": "80 88 107", "to_the_nearest_spectators_Å": ["I1–I(l) 3.81", "I1–I(l) 3.87", "I1–I(l) 3.90"], "structure_Å": "I1 0.00 0.00 0.76; Ti(s) -0.92 0.80 -2.05; Ti(s) 2.07 0.02 -1.23; Si(s) 0.84 -2.54 0.00; I(l) 3.78 -0.14 1.17; I(l) 1.61 -3.15 2.33; I(l) -1.61 3.45 1.61"}, "notes_on_the_results": {"doubts": ["I*, with the layer, moves an atom of the slab by about 1.2 Å, so it doesn't simply lie on the face as that was cut."]}, "run_times": ["a search for a fragment's layers with the learned potential PET-MAD (90 atoms): 1,979 s on 16 vCPUs (AMD EPYC).", "anneals by molecular dynamics, and relaxations with a learned potential, and not DFT, 2 runs (80 to 81 atoms): 85 to 102 s each on one shared H100.", "relaxations with a learned potential, and not DFT, 3 runs (80 to 81 atoms): 1 to 2 s each on one shared H100.", "rev-vdW-DF2 relaxation of a slab in our DFT code, 15 runs (80 to 81 atoms): 24 to 330 s each on 16 vCPUs (AMD EPYC, Intel Xeon).", "rev-vdW-DF2 single point on a slab in our DFT code, with a search for lower electronic states, 4 runs (80 to 81 atoms): 39 to 519 s each on 16 vCPUs (AMD EPYC, Intel Xeon).", "a search for a fragment's poses with the learned potential PET-MAD (73 atoms): 82 s on 16 vCPUs (AMD EPYC).", "a search for a fragment's poses among spectators with the learned potential PET-MAD (81 atoms): 385 s on 16 vCPUs (Intel Xeon).", "r²SCAN+rVV10 single point on a slab in our DFT code, with a search for lower electronic states, 2 runs (80 to 81 atoms): 99 to 153 s each on 16 vCPUs (AMD EPYC).", "optB88-vdW single point on a slab in our DFT code, with a search for lower electronic states, 2 runs (80 to 81 atoms): 42 to 51 s each on 16 vCPUs (AMD EPYC).", "RPBE single point on a slab in our DFT code, with a search for lower electronic states, 2 runs (80 to 81 atoms): 46 to 55 s each on 16 vCPUs (AMD EPYC).", "rev-vdW-DF2 force constants of an adsorbate by finite differences in our DFT code (81 atoms): 70 s on 16 vCPUs (AMD EPYC)."]}